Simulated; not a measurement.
{"formula": "C24H24N10O8Zn", "space_group": "P-1", "property": "electric field gradients and quadrupole couplings", "method": {"name": "r²SCAN+rVV10", "program": "dft", "known_error": "In our tests on 74 crystals, 83 quadrupole couplings of various elements lay typically 10% from the measured ones, and within 25% four times in five, though small ones can be far off."}, "notes": ["The gradients are for atoms at rest. Vzz is the tensor's principal value of largest size. A coupling is the size of eQVzz/h, for the isotope's tabulated quadrupole moment Q (Stone, IAEA, INDC(NDS)-0833, 2021). A site's number counts its element's sites in the structure's order.", "Our tests had no ²H, and no ¹⁴N in a molecule. Where water or a CH₃, NH₃ or NH₄ group turns, a measured coupling is an average, and can be far smaller.", "The remaining notes are on the crystal's structure and ground state.", "In a crystal of molecules, the gap in r²SCAN+rVV10 was typically 35 to 45% narrower than by G₀W₀ in our tests."], "caution": "Some of these results are doubtful; see the notes after them.", "structure": {"cell": {"a": 7.723, "b": 8.321, "c": 11.499, "alpha": 83.25, "beta": 71.72, "gamma": 64.91}, "sites": [["Zn", "1a", 0, 0, 0], ["C", "2i", 0.0273, 0.2378, 0.5093], ["C", "2i", 0.0625, 0.427, 0.1842], ["C", "2i", 0.0463, 0.1256, 0.6087], ["C", "2i", 0.1205, 0.4517, 0.8314], ["C", "2i", 0.1265, 0.298, 0.8967], ["C", "2i", 0.171, 0.3037, 0.4573], ["C", "2i", 0.2074, 0.6245, 0.0765], ["C", "2i", 0.2285, 0.4658, 0.1369], ["C", "2i", 0.3034, 0.4783, 0.7772], ["C", "2i", 0.3305, 0.256, 0.5058], ["C", "2i", 0.3354, 0.1441, 0.6063], ["C", "2i", 0.5046, 0.6926, 0.5478], ["O", "2i", 0.1384, 0.0289, 0.1315], ["O", "2i", 0.2653, 0.8914, 0.8582], ["O", "2i", 0.3707, 0.016, 0.2044], ["O", "2i", 0.4501, 0.8568, 0.0439], ["N", "2i", 0.0328, 0.7412, 0.0606], ["N", "2i", 0.1979, 0.0798, 0.6564], ["N", "2i", 0.3156, 0.5791, 0.684], ["N", "2i", 0.3223, 0.9663, 0.1259], ["N", "2i", 0.4955, 0.5962, 0.6436], ["H", "2i", 0.0613, 0.9312, 0.348], ["H", "2i", 0.0729, 0.3037, 0.2304], ["H", "2i", 0.0971, 0.7267, 0.5276], ["H", "2i", 0.1635, 0.3904, 0.3795], ["H", "2i", 0.2401, 0.9517, 0.7804], ["H", "2i", 0.2654, 0.203, 0.9122], ["H", "2i", 0.3317, 0.6628, 0.0399], ["H", "2i", 0.3725, 0.3759, 0.1479], ["H", "2i", 0.3757, 0.9098, 0.8684], ["H", "2i", 0.3821, 0.7447, 0.5065], ["H", "2i", 0.4295, 0.408, 0.8146], ["H", "2i", 0.4565, 0.1036, 0.6475]], "relaxed_in": "r²SCAN+rVV10", "starting_structure": "a measured one from the Crystallography Open Database"}, "values": {"sites": {"Zn": {"Vzz_1e21_V_per_m2": 6.57, "asymmetry": 0.57, "isotope": "67Zn", "quadrupole_coupling_size_MHz": 19.4, "highest_NQR_line_MHz": 5.51}, "C1": {"Vzz_1e21_V_per_m2": 3.18, "asymmetry": 0.04}, "C2": {"Vzz_1e21_V_per_m2": 4.26, "asymmetry": 0.15}, "C3": {"Vzz_1e21_V_per_m2": 3.28, "asymmetry": 0.69}, "C4": {"Vzz_1e21_V_per_m2": 2.61, "asymmetry": 0.32}, "C5": {"Vzz_1e21_V_per_m2": 3.32, "asymmetry": 0.74}, "C6": {"Vzz_1e21_V_per_m2": 4.04, "asymmetry": 0.09}, "C7": {"Vzz_1e21_V_per_m2": 3.34, "asymmetry": 0.8}, "C8": {"Vzz_1e21_V_per_m2": 3.19, "asymmetry": 0.05}, "C9": {"Vzz_1e21_V_per_m2": 3.41, "asymmetry": 0.14}, "C10": {"Vzz_1e21_V_per_m2": 2.61, "asymmetry": 0.31}, "C11": {"Vzz_1e21_V_per_m2": 3.15, "asymmetry": 0.54}, "C12": {"Vzz_1e21_V_per_m2": 3.41, "asymmetry": 0.16}, "O1": {"Vzz_1e21_V_per_m2": 22.0, "asymmetry": 0.64, "isotope": "17O", "quadrupole_coupling_size_MHz": 13.6, "highest_NQR_line_MHz": 3.82}, "O2": {"Vzz_1e21_V_per_m2": -12.4, "asymmetry": 0.85, "isotope": "17O", "quadrupole_coupling_size_MHz": 7.66, "highest_NQR_line_MHz": 2.08}, "O3": {"Vzz_1e21_V_per_m2": 21.4, "asymmetry": 0.91, "isotope": "17O", "quadrupole_coupling_size_MHz": 13.2, "highest_NQR_line_MHz": 3.55}, "O4": {"Vzz_1e21_V_per_m2": 21.3, "asymmetry": 0.91, "isotope": "17O", "quadrupole_coupling_size_MHz": 13.2, "highest_NQR_line_MHz": 3.53}, "N1": {"Vzz_1e21_V_per_m2": -6.99, "asymmetry": 0.19, "Vzz_axis": "at 59° to its shortest bond (to C)", "isotope": "14N", "quadrupole_coupling_size_MHz": 3.46, "highest_NQR_line_MHz": 2.75}, "N2": {"Vzz_1e21_V_per_m2": -8.74, "asymmetry": 0.27, "Vzz_axis": "at 59° to its shortest bond (to C)", "isotope": "14N", "quadrupole_coupling_size_MHz": 4.32, "highest_NQR_line_MHz": 3.53}, "N3": {"Vzz_1e21_V_per_m2": -10.2, "asymmetry": 0.08, "Vzz_axis": "at 41° to its shortest bond (to C)", "isotope": "14N", "quadrupole_coupling_size_MHz": 5.05, "highest_NQR_line_MHz": 3.89}, "N4": {"Vzz_1e21_V_per_m2": 0.52, "asymmetry": 0.44, "Vzz_axis": "towards a neighbouring O", "isotope": "14N", "quadrupole_coupling_size_MHz": 0.258, "highest_NQR_line_MHz": 0.222}, "N5": {"Vzz_1e21_V_per_m2": -10.1, "asymmetry": 0.11, "Vzz_axis": "at 40° to its shortest bond (to C)", "isotope": "14N", "quadrupole_coupling_size_MHz": 4.99, "highest_NQR_line_MHz": 3.88}, "H1": {"Vzz_1e21_V_per_m2": 2.75, "asymmetry": 0.06, "isotope": "2H", "quadrupole_coupling_size_MHz": 0.19, "highest_NQR_line_MHz": 0.145}, "H2": {"Vzz_1e21_V_per_m2": 2.77, "asymmetry": 0.03, "isotope": "2H", "quadrupole_coupling_size_MHz": 0.192, "highest_NQR_line_MHz": 0.145}, "H3": {"Vzz_1e21_V_per_m2": 2.79, "asymmetry": 0.06, "isotope": "2H", "quadrupole_coupling_size_MHz": 0.193, "highest_NQR_line_MHz": 0.148}, "H4": {"Vzz_1e21_V_per_m2": 2.85, "asymmetry": 0.02, "isotope": "2H", "quadrupole_coupling_size_MHz": 0.197, "highest_NQR_line_MHz": 0.149}, "H5": {"Vzz_1e21_V_per_m2": 2.52, "asymmetry": 0.17, "isotope": "2H", "quadrupole_coupling_size_MHz": 0.174, "highest_NQR_line_MHz": 0.138}, "H6": {"Vzz_1e21_V_per_m2": 2.67, "asymmetry": 0.09, "isotope": "2H", "quadrupole_coupling_size_MHz": 0.185, "highest_NQR_line_MHz": 0.142}, "H7": {"Vzz_1e21_V_per_m2": 2.72, "asymmetry": 0.07, "isotope": "2H", "quadrupole_coupling_size_MHz": 0.188, "highest_NQR_line_MHz": 0.144}, "H8": {"Vzz_1e21_V_per_m2": 2.84, "asymmetry": 0.07, "isotope": "2H", "quadrupole_coupling_size_MHz": 0.196, "highest_NQR_line_MHz": 0.15}, "H9": {"Vzz_1e21_V_per_m2": 3.98, "asymmetry": 0.06, "isotope": "2H", "quadrupole_coupling_size_MHz": 0.275, "highest_NQR_line_MHz": 0.21}, "H10": {"Vzz_1e21_V_per_m2": 2.7, "asymmetry": 0.06, "isotope": "2H", "quadrupole_coupling_size_MHz": 0.187, "highest_NQR_line_MHz": 0.143}, "H11": {"Vzz_1e21_V_per_m2": 2.67, "asymmetry": 0.04, "isotope": "2H", "quadrupole_coupling_size_MHz": 0.184, "highest_NQR_line_MHz": 0.14}, "H12": {"Vzz_1e21_V_per_m2": 2.66, "asymmetry": 0.08, "isotope": "2H", "quadrupole_coupling_size_MHz": 0.184, "highest_NQR_line_MHz": 0.142}}}, "ground_state": {"method": "r²SCAN+rVV10", "program": "dft", "energy_above_hull_meV_per_atom": 366, "magnetic_order": "none"}, "notes_on_the_results": {"notes": ["By Löwdin's projections, N2's p orbital along the axis of Vzz holds 1.56 electrons, and the two across it 1.16 each on average; N3's p orbital along the axis of Vzz holds 1.56 electrons, and the two across it 1.08 each on average; N5's p orbital along the axis of Vzz holds 1.56 electrons, and the two across it 1.09 each on average. These counts move charge from anions to cations, so they compare only between sites with like neighbours, and to about 0.03 electron. In our tests such counts followed large changes of a gradient, but not always those of about 10%.", "Where the asymmetry is near 1, Vzz's sign and axis say little.", "The remaining notes are on the crystal's structure and ground state.", "Its volume ends 8% smaller than in the measured structure from which it began. The calculation leaves out thermal and zero-point expansion."]}, "run_times": {"this_property": ["r²SCAN+rVV10 single point with electric field gradients (67 atoms, 75 k-points): 45 s on 16 vCPUs (Intel Xeon).", "r²SCAN+rVV10 single point (67 atoms, 75 k-points): 36 s on 16 vCPUs (AMD EPYC).", "Together these used 22 vCPU-minutes."]}}